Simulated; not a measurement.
{"formula": "Ba2NdSbO6", "space_group": "R-3", "property": "point defect", "of": {"defect": "Nd vacancy"}, "method": {"name": "r²SCAN supercell at one k-point, searched from several starting structures in PBEsol, corrected for its size, and set against HSE06's band edges", "program": "VASP 6.6.1, with our DFT code for the band edges and the permittivity, and pydefect 0.10.1 for the correction"}, "notes": ["Charges from +3 to −3 were calculated, in a supercell of 60 atoms whose images lie 10.5 Å apart. There, at one mean-value k-point, away from Γ, VASP relaxed 47 defect structures with PBEsol, and then, with r²SCAN, the best at each charge that the defect held. A relaxation stops, often at its first step in the second functional, once it is predicted to gain under 4 meV more in the first or 8 meV in the second, and that gain is counted. One that runs out of steps may have up to 50 meV left. The size correction (after Kumagai and Oba) uses a static permittivity of 21 to 26 by axis.", "The remaining notes are on the crystal's structure and ground state.", "Nd is calculated as trivalent, with its 4f electrons held in the core, so their moment and levels are left out. Its PAW file is pslibrary's, regenerated with an added f projector that was set by agreement with VASP.", "The gap in r²SCAN is usually too narrow, but the 4f levels that are left out, above all Pr's and Tb's, can really lie inside a wide gap, and make the real one narrower still.", "The ground state's values with spin–orbit coupling are our DFT code's without it, plus the changes that VASP finds in r²SCAN, since our DFT code can't add it with our PAW files that hold 4f electrons in the core."], "caution": "Some of these results are doubtful; see the notes after them.", "values": {"host_band_gap_eV": 5.73, "stable_charges": null, "transition_levels": [{"charges": "+3/+2", "above_valence_band_eV": 0.7, "below_conduction_band_eV": 5.03}, {"charges": "+2/+1", "above_valence_band_eV": 1.16, "below_conduction_band_eV": 4.57}, {"charges": "+1/0", "above_valence_band_eV": 1.22, "below_conduction_band_eV": 4.5}, {"charges": "0/-1", "above_valence_band_eV": null, "below_conduction_band_eV": null}, {"charges": "-1/-3", "above_valence_band_eV": null, "below_conduction_band_eV": null}], "formation_energy_with_fermi_level_at_valence_band_top_eV": {"+3": 1.11, "+2": 1.8, "+1": 2.96, "0": 4.18, "-1": null, "-3": 8.31}, "formation_energy_with_fermi_level_in_mid_gap_eV": -0.28, "growth_for_these_energies": {"favours_the_defect": "most", "chemical_potentials_from_elements_at_0_K_eV": {"Nd": -8.28}, "in_equilibrium_with": ["O₂ gas at 1000 K and 1 bar", "solid Ba₄Sb₂O₉ (structure by analogy)"]}, "opposite_growth": {"chemical_potentials_from_elements_at_0_K_eV": {"Nd": -4.21}, "in_equilibrium_with": ["solid Nd₂O₃ from the Materials Project", "solid BaNd₂O₄ from the Materials Project", "solid Ba₃Sb₄O from the Materials Project"], "adds_to_formation_energy_eV": 4.06}, "unpaired_electrons_outside_4f_shells": {"+3": 0, "+2": 1, "+1": 2, "0": 1, "-1": 0, "-3": 0}}, "structure": {"cell": {"a": 6.087, "c": 14.798}, "sites": [["Ba", "6c", 0, 0, 0.251], ["Nd", "3a", 0, 0, 0], ["Sb", "3b", 0, 0, 0.5], ["O", "18f", 0.0273, 0.4727, 0.2443]], "relaxed_in": "r²SCAN", "starting_structure": "a calculated one from the Materials Project"}, "ground_state": {"method": "r²SCAN", "program": "our DFT code", "energy_above_hull_meV_per_atom": 0, "magnetic_order_without_4f_moments": "none"}, "notes_on_the_results": {"notes": ["Aligned by the mean electrostatic potential, HSE06's valence-band top lies 0.78 eV below r²SCAN's, and its conduction-band bottom 0.20 eV above r²SCAN's, whose gap is 4.75 eV with the supercell's settings. These values leave out spin–orbit coupling, which hardly changes the ground state's gap. The 4f electrons of Nd are held in the core, so any band edge, level or trapping that they would bring is left out. Unless it is said below, a deep level stays put while those edges move, so its depth changes by that edge's shift.", "At a charge of −3, its 6 nearest O (at first 2.33 Å away) move about 0.05 Å outwards. At a charge of 0, with one unpaired electron and 89% of the atoms' spin on two O, one O atom nearby moves 1.8 Å, and then has 1 O at 1.36 Å. At a charge of +1, with two unpaired electrons and 83% of the atoms' spin on two O, one O atom nearby moves 1.2 Å towards the site, and then has 1 O at 1.25 Å, while one other O atom moves 1.1 Å towards the site. At a charge of +2, with one unpaired electron and 89% of the atoms' spin on three O, one O atom nearby moves 1.8 Å towards the site, and then has 2 O at 1.34 to 1.40 Å, while one other O atom moves 1.0 Å towards the site. At a charge of +3, one O atom nearby moves 2.3 Å, into the empty site, and then has 2 O at 1.43 to 1.50 Å, while one other O atom moves 1.8 Å, and 4 atoms have between them formed 3 O–O bonds of 1.43 to 1.50 Å.", "At a charge of −1 it or the atoms near it can rearrange, but the best such structure that was found misses being stable by 0.62 eV where it comes nearest: one O atom nearby moves 1.7 Å, and then has 1 O at 1.49 Å.", "The following capture's numbers are only for information, and aren't settled, since one of its two states is never stable. At a charge of −2 the defect can capture an electron from the conduction-band bottom, which frees 4.35 eV. The atoms then move, and give 1.31 eV to phonons, so the emission peaks at 3.04 eV. Of that relaxation, 0.41 eV is the correction for the cell's size, mostly for the ions' polarisation beyond it. The motion and its forces are only those within the cell. By the forces that set off that motion, the phonons' mean energy is 48 meV, and so the Huang–Rhys factor is 27. That makes the band 0.59 eV wide at half its height in the cold, and 0.69 eV at 300 K. The two states' parabolas cross 1.8 eV up, which is the classical barrier to capture without light. Any error in HSE06's gap passes into these energies. This capture is at the level (−2/−3), 1.37 eV above the valence-band top and 4.35 eV below the conduction-band bottom. That isn't among the levels above, since the state at a charge of −2 misses being stable by 0.00 eV where it comes nearest. In that state the hole traps itself. 67% of its orbital is on one O, with 22% on another O nearby. The first O's bond to Sb, of 1.96 Å, lengthens by 0.05 Å, and its 4 bonds to Ba, of 2.67 to 3.03 Å, lengthen by between 0.00 and 0.32 Å. The O moves 0.21 Å relative to those neighbours. Stiff modes rule the phonons' mean energy, so the Huang–Rhys factor is a lower bound. The electron is taken from its band's edge, though by this method it first traps itself in this crystal, by 0.76 eV, which would lower the zero-phonon line by as much. In our tests in GaN, this method's emission peaks were 0.15 to 0.9 eV too low.", "At a charge of +3 at least one starting structure didn't settle, or rearranged the whole cell, and is left out. At a charge of −1 or above, the vacancy's holes can bond the anions around it in many ways. So further starting structures brought those anions together, or moved one towards the empty site. The most promising new structures, if any, were also relaxed in r²SCAN, and count where it finds them clearly lower. A still lower one isn't ruled out.", "Where this defect's charge is +3, +2 or +1, an atom has left its site, or a carrier lies some way off, so the defect has no clear centre. The size correction's point charge is then put at whichever of several places, among the defect's parts, makes the correction largest. One point charge describes so extended a defect only roughly, so those energies and their levels are less sure.", "The closed shell at a charge of −1 came out unstable beside a stable open one, from whose structure it wasn't started. So a lower form or spin of it may have been missed, and its energy and levels aren't settled. With the Fermi level at the valence-band top, Sb on Nd's site and a distant vacancy of Sb together may cost less, so there this vacancy may turn into such a pair.", "These numbers aren't settled, and are only for information. The charges that came out stable are +3, +2, +1, 0 and −3. With the Fermi level at the valence-band top, the formation energy came out at 6.18 eV at a charge of −1. Counted from the valence-band top, the runs put the level (0/−3) at 1.38 eV.", "With the Fermi level at the valence-band top, the formation energy is 6.93 eV at a charge of −2. By these runs that charge is never stable.", "O₂ is taken as no richer than at 1000 K and 1 bar, and all else is at 0 K. With the Fermi level less than 2.96 eV below the conduction-band bottom its energy is below zero, so it would form until it had pushed the Fermi level back.", "The level (+3/+2) lies inside r²SCAN's own valence band, and would leave the gap if it moved with that edge to HSE06's. The charge +1 is stable by only 0.03 eV, which is within this method's error, so it may not be stable at all. Each charge's spin was chosen at a k-point that splits degenerate levels, and in PBEsol unless another came close there, so a higher one may be the true one. Only the nearest neighbours are listed, so longer bonds may be left out. HSE06 often makes so wide a gap too narrow, by a few tenths of an eV or, in the widest, by over 2 eV, so levels may lie further from one edge or both than is given, and one just inside the true gap may be missed. The edges' error also passes into the formation energies of charged states, and of those with a shallow or localised carrier."], "on_the_method": {"known_error": "This sort of defect wasn't checked systematically, but donors' levels deeper than 0.1 eV were 0.4 eV from measured ones on average, and anion vacancies' 0.6 eV; formation energies were 0.5 eV off for Schottky and Frenkel pairs, nearly all in halides, and a like calculation of neutral oxygen vacancies was 0.8 eV off."}}, "run_times": {"this_property": ["Our DFT code, r²SCAN single point (10 atoms, 4×4×4 k-mesh): 4 s on 4 vCPUs (AMD EPYC).", "Our DFT code, HSE06 single point with band energies (10 atoms, 3×3×3 k-mesh, bands at 1 k-point): 17 s on 16 vCPUs (Intel Xeon).", "Our DFT code, r²SCAN single point with band energies (10 atoms, 5×5×5 k-mesh, bands at 4 k-points): 8 s on 4 vCPUs (Intel Xeon).", "Our DFT code, r²SCAN DFPT Γ-point phonons, permittivity and Born charges with their ground state (10 atoms, 4×4×4 k-mesh, 4×4×4 k-mesh for the field's response in a reduced basis, 8×8×8 k-mesh for the sum of the electric susceptibility): 2.8 min on 16 vCPUs (AMD EPYC).", "pydefect, finite-size charge corrections, 54 runs: 2 to 3 s each on 4 vCPUs, summing to 1.9 min.", "Its runs, timed or not, include those on the perfect crystal, and any on an element, but not those behind its hull of competing phases."]}}